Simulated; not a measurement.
{"formula": "RbMg2TlBi2", "space_group": "P4mm", "property": "spin–orbit splittings at the band edges", "method": {"name": "r²SCAN with spin–orbit coupling", "program": "dft", "known_error": "In our tests on 11 semiconductors with no atom heavier than tellurium, r²SCAN's split-off energies were typically 5% under the measured ones (in Carrier and Wei, arXiv:cond-mat/0403409), while its gaps are usually too narrow, and its spin splittings have had only one test against measurement (Sakano et al., arXiv:1205.3005)."}, "notes": ["The bands, and so the gap, were made self-consistent with spin–orbit coupling, with no atom moved.", "The remaining notes are on the crystal's structure and ground state.", "Without spin–orbit coupling, the gap in r²SCAN+rVV10 of a compound of Pb, Bi or Po can be far wider than the real one, as it is in PbTe and Bi₂Te₃.", "With spin–orbit coupling a gap in r²SCAN+rVV10 is usually too narrow, so it needn't be nearer the real one than the gap without."], "values": {"r²SCAN_gap_without_the_coupling_eV": 0.56, "r²SCAN_gap_with_the_coupling_eV": 0.0}, "structure": {"cell": {"a": 4.808, "c": 8.63}, "sites": [["Rb", "1a", 0, 0, 0], ["Mg", "2c", 0.5, 0, 0.3724], ["Tl", "1b", 0.5, 0.5, 0.7039], ["Bi", "1a", 0, 0, 0.5808], ["Bi", "1b", 0.5, 0.5, 0.1739]], "relaxed_in": "r²SCAN+rVV10", "starting_structure": "a calculated one from the Open Quantum Materials Database"}, "ground_state": {"method": "r²SCAN+rVV10", "program": "dft", "energy_above_hull_meV_per_atom": 12, "magnetic_order": "none"}, "notes_on_the_results": {"notes": ["With the coupling any gap is under 0.05 eV in this functional, so there are no band edges to tell of.", "The remaining notes are on the crystal's structure and ground state.", "Spin–orbit coupling takes the ground state's density of states at the Fermi level from 0.00 to 0.06 per eV per atom."]}, "run_times": {"this_property": ["r²SCAN single point, 2 runs (6 atoms): 6 s (75 k-points) and 10 s (192 k-points) on 4 vCPUs (AMD EPYC).", "r²SCAN single point with band energies, 5 runs (6 atoms, 128 k-points): from 9 s (bands at 10 k-points) to 17 s (bands at 61 k-points) on 4 vCPUs (AMD EPYC), summing to 69 s.", "r²SCAN+SOC single point with band energies (6 atoms, 72 k-points, with a search for the band edges over many further k-points): 20 s on 16 vCPUs (AMD EPYC).", "Together these used 11 vCPU-minutes."]}}